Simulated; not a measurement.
{"material": "amorphous Hf₅₄Si₃₀Lu₁₆ oxide", "family": "amorphous high-κ oxides", "design": {"base": "Hf", "second": "Si", "second_percent": 30, "third": "Lu", "third_percent": 16, "fourth": null, "fourth_percent": 0, "nitrogen": 0}, "nominal_atomic_percent": {"Hf": 18.49, "Lu": 5.48, "O": 65.75, "Si": 10.27}, "method": "One cell of this glass, which learned potentials quenched from the melt and DFT then relaxed. One cell's values scatter about the glass's. Springs kept the hot anions from pairing. So fast a quench leaves more disorder than a real glass has, and the composition may really crystallise or unmix. VASP then calculated the cells in r²SCAN+rVV10 at one k-point, without spin. A cell counts as relaxed if no force is over 0.15 eV/Å. A learned potential proposes how the ions follow a strain or a field, and directions in which it slides are pinned. That can leave one cell's modulus a fifth too high. The moduli are Voigt's averages, an upper bound. Neighbours are counted within 1.32 times the cation's usual distance to its three nearest anions, and their means are over the cations. The mean bond length averages each kind of bond's median. The formation energy is from the elements' crystals and molecules, whose runs had their own cutoff and k-meshes, with no correction. The electrons' responses are plain r²SCAN's. The spectrum is of independent electrons on a finer mesh, with the empty bands raised by HSE06's shift. Tauc's line is fitted where α is 30,000 to 200,000 per cm, and no gap is given where it ends well below the cells' lowest transitions. The index is at 633 nm, from ε∞ in a finite field, with that spectrum's dispersion.", "check_against_measurements": {"summary": "Against measurements on dense films and bulk glasses of oxides and oxynitrides, this method's mean error, and its root-mean-square error in a change, were: density 1% low and 5% (45 cases); Young's modulus 18% low and 21% (29 cases); index 1% high and 3% (34 cases); dielectric constant κ 3% low and 37% (76 cases); Tauc gap 13% low and 23% (31 cases, and 1 with no value). Over amorphous materials of all sorts, they were 1% high and 2% for 50 bond lengths, and 1% high and 13% for 53 coordination numbers. No formation energy or thermal conductivity was compared.", "properties": {"density": {"bar": "met", "least_change_taken_as_resolved": "12%"}, "Young's modulus": {"bar": "missed, with an error in a change of 21% (23% among films), against a bar of 11% and 64% for predicting no change", "least_change_taken_as_resolved": "26%"}, "refractive index": {"bar": "missed, with an error in a change of 4.1% among films, against a bar of 3.5% and 19% for predicting no change", "least_change_taken_as_resolved": "7%"}, "dielectric constant κ": {"bar": "missed, with an error in a change of 37% (45% among films), against a bar of 15% and 90% for predicting no change", "least_change_taken_as_resolved": "57%"}, "Tauc gap": {"bar": "missed, with an error in a change of 23%, against a bar of 9% and 39% for predicting no change", "least_change_taken_as_resolved": "26%"}, "mean bond length": {"bar": "missed, with an error in a change of 2.7% among films, against a bar of 2% and 22% for predicting no change", "least_change_taken_as_resolved": "4%"}, "mean coordination number": {"bar": "missed, with an error in a change of 13% (15% among films), against a bar of 10% and 69% for predicting no change", "least_change_taken_as_resolved": "17%"}}}, "atoms_in_the_cell": {"Hf": 18, "Lu": 6, "O": 65, "Si": 10}, "density_g_per_cm3": 7.761, "youngs_modulus_gpa": 138.631, "mean_coordination": 6.0, "mean_bond_length_angstrom": 2.063, "formation_energy_ev_per_atom": -3.505, "static_dielectric_constant": 14.384, "refractive_index": 1.954, "tauc_gap_ev": 5.661, "bulk_modulus_gpa": 117.724, "shear_modulus_gpa": 53.167, "electronic_dielectric_constant": 3.724, "hse06_gap_between_levels_at_gamma_ev": 5.345, "failures": [], "structure_from_the_learned_potential": {"cubic_cell_side_angstrom": 10.747, "positions_angstrom": {"Hf": [[4.687, 2.49, 4.352], [8.406, 6.247, 0.312], [6.56, 9.456, 5.144], [2.206, 2.441, 10.413], [6.912, 8.975, 1.977], [3.091, 10.318, 5.649], [4.049, 7.448, 7.04], [2.741, 4.01, 7.42], [9.864, 4.354, 6.164], [0.529, 10.323, 8.453], [10.272, 0.311, 0.409], [7.075, 1.672, 1.386], [7.439, 3.978, 3.432], [0.349, 1.367, 5.505], [1.942, 2.254, 2.864], [2.705, 5.537, 1.204], [0.825, 7.318, 6.782], [5.179, 4.371, 9.72]], "Lu": [[7.479, 9.58, 9.403], [10.011, 3.404, 1.787], [5.479, 1.517, 7.871], [6.074, 4.861, 6.41], [2.661, 5.386, 4.609], [8.06, 3.241, 9.443]], "O": [[4.776, 9.157, 6.075], [3.952, 3.84, 5.813], [8.113, 9.431, 3.721], [7.903, 7.376, 1.835], [8.18, 5.585, 6.835], [1.296, 5.993, 2.832], [3.909, 6.259, 2.803], [3.723, 2.718, 8.65], [1.728, 6.844, 0.084], [1.634, 0.377, 6.886], [7.736, 1.322, 8.306], [9.92, 10.086, 2.033], [8.108, 7.696, 8.609], [10.735, 5.691, 7.817], [9.685, 7.865, 6.458], [8.354, 4.743, 1.697], [5.464, 10.644, 9.383], [9.844, 4.735, 10.332], [7.083, 7.82, 6.147], [0.23, 2.614, 3.74], [9.952, 7.475, 0.047], [8.399, 2.269, 2.735], [1.453, 3.828, 1.27], [4.509, 1.048, 5.929], [10.529, 10.434, 4.543], [3.755, 8.812, 10.285], [0.772, 1.259, 9.474], [6.318, 8.211, 0.055], [6.286, 3.494, 8.049], [9.006, 2.038, 0.31], [4.47, 5.331, 7.997], [3.21, 3.711, 3.423], [2.21, 1.229, 4.617], [4.541, 6.505, 5.281], [1.073, 3.387, 6.33], [9.477, 10.233, 9.489], [0.662, 8.181, 8.665], [6.332, 5.604, 3.86], [5.268, 7.767, 8.536], [7.013, 5.206, 9.993], [3.396, 9.728, 3.712], [4.461, 6.244, 10.688], [0.283, 5.844, 5.168], [3.654, 3.915, 0.26], [0.948, 9.559, 10.616], [2.488, 8.699, 7.019], [7.523, 10.512, 0.782], [6.264, 2.629, 10.568], [4.897, 10.103, 1.329], [10.181, 7.927, 3.435], [6.409, 3.199, 5.151], [1.02, 1.47, 1.234], [9.146, 2.272, 5.98], [3.302, 0.786, 10.567], [9.745, 3.474, 8.141], [9.912, 0.233, 7.062], [5.887, 0.004, 3.494], [1.458, 4.021, 9.167], [5.884, 2.793, 2.656], [5.706, 8.164, 3.484], [1.669, 7.736, 4.82], [7.346, 0.174, 6.2], [9.022, 4.453, 4.424], [3.808, 1.326, 2.649], [2.441, 6.001, 6.819]], "Si": [[9.744, 9.502, 3.505], [0.651, 7.968, 10.323], [8.312, 7.242, 7.075], [4.932, 7.678, 10.108], [8.525, 1.061, 6.905], [4.393, 10.589, 2.823], [10.673, 4.538, 8.953], [5.165, 6.67, 3.741], [4.31, 10.325, 10.507], [0.564, 6.94, 3.925]]}}, "structure_relaxed_by_dft": {"cubic_cell_side_angstrom": 10.611, "positions_angstrom": {"Hf": [[4.507, 2.443, 4.242], [8.139, 6.215, 0.289], [6.262, 9.621, 5.151], [2.217, 2.107, 9.978], [7.224, 8.943, 2.085], [2.853, 10.014, 5.328], [3.907, 7.461, 7.236], [2.668, 3.973, 7.389], [9.699, 4.47, 6.02], [0.799, 10.209, 8.275], [10.184, 0.245, 0.424], [6.928, 1.537, 1.519], [7.261, 3.931, 3.516], [0.471, 1.552, 5.379], [1.944, 2.352, 2.611], [2.729, 5.372, 1.375], [0.778, 7.326, 6.896], [5.046, 4.053, 9.725]], "Lu": [[7.469, 9.497, 9.186], [9.737, 3.522, 1.938], [5.557, 1.435, 7.445], [5.911, 4.868, 6.492], [2.687, 5.391, 4.645], [7.954, 3.106, 9.474]], "O": [[4.497, 8.992, 6.077], [3.83, 3.75, 5.764], [8.034, 9.44, 4.039], [7.817, 7.164, 1.993], [8.017, 5.762, 6.59], [1.483, 6.197, 2.937], [4.048, 6.245, 2.92], [3.654, 2.499, 8.466], [1.801, 6.661, 0.21], [1.779, 0.586, 6.694], [7.773, 1.203, 8.255], [9.256, 9.97, 2.053], [8.175, 7.456, 8.727], [10.586, 5.673, 7.816], [9.575, 7.969, 6.506], [7.908, 4.602, 1.641], [5.325, 10.376, 8.895], [9.615, 4.609, 10.268], [7.049, 8.389, 6.524], [0.213, 2.401, 3.529], [9.851, 7.213, 0.286], [8.168, 2.177, 2.915], [1.212, 3.969, 1.494], [4.712, 0.698, 5.42], [0.085, 10.402, 4.366], [3.877, 8.257, 9.482], [0.511, 1.312, 9.28], [6.369, 7.9, 0.054], [6.208, 3.36, 8.005], [8.884, 1.931, 0.504], [4.218, 5.063, 8.089], [3.175, 3.827, 3.267], [2.415, 1.432, 4.48], [4.507, 6.522, 5.445], [1.021, 3.552, 6.092], [9.545, 9.978, 9.386], [0.724, 8.096, 8.826], [6.378, 5.625, 4.191], [5.572, 7.067, 8.284], [6.82, 5.042, 9.833], [3.425, 9.599, 3.416], [4.477, 5.931, 0.059], [0.332, 6.02, 5.174], [3.402, 3.586, 0.317], [0.919, 9.291, 0.428], [2.263, 8.816, 7.156], [7.259, 10.313, 0.558], [6.113, 2.44, 10.526], [4.291, 9.918, 0.798], [10.099, 7.992, 3.418], [6.23, 3.138, 5.207], [1.294, 1.288, 1.032], [9.122, 2.364, 5.868], [2.74, 0.113, 9.391], [9.474, 3.535, 7.98], [9.933, 0.28, 6.885], [5.861, 10.596, 2.787], [1.351, 3.828, 9.049], [5.725, 2.863, 2.661], [5.821, 8.18, 3.629], [1.699, 8.016, 4.918], [7.237, 0.521, 6.035], [9.113, 4.418, 4.143], [3.762, 1.365, 2.342], [2.405, 6.032, 6.836]], "Si": [[9.614, 9.53, 3.593], [0.667, 7.789, 10.463], [8.19, 7.344, 7.11], [5.156, 7.179, 9.869], [8.55, 1.126, 6.803], [4.243, 10.444, 2.336], [10.454, 4.469, 8.891], [5.23, 6.702, 3.913], [4.056, 9.876, 9.798], [0.68, 7.127, 3.968]]}}, "run_times": ["melt and quench on the learned potential PET-MAD-S 1.6 (with VASP's single points, to correct its pressure), 6 runs (99 to 102 atoms): 6,310 to 11,620 s each on 4 vCPUs (AMD EPYC).", "r²SCAN+rVV10 relaxation in VASP, 6 runs (99 to 102 atoms): 856 to 3,998 s each on 16 vCPUs (AMD EPYC, Intel Xeon).", "r²SCAN response to a field in VASP, 4 runs (99 to 102 atoms): 1,608 to 3,394 s each on 16 vCPUs (AMD EPYC, Intel Xeon).", "r²SCAN+rVV10 force constants in VASP, 4 runs (99 to 102 atoms): 548 to 1,101 s each on 16 vCPUs (AMD EPYC, Intel Xeon).", "r²SCAN+rVV10 elastic constants in VASP, 6 runs (99 to 102 atoms): 895 to 2,614 s each on 16 vCPUs (AMD EPYC, Intel Xeon).", "HSE06 levels in VASP, 4 runs (99 to 102 atoms): 191 to 416 s each on 16 vCPUs (AMD EPYC, Intel Xeon).", "r²SCAN optical spectrum in VASP, 4 runs (99 to 102 atoms): 502 to 800 s each on 16 vCPUs (AMD EPYC, Intel Xeon)."]}